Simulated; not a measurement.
{"formula": "Mg3Sn2O7", "space_group": "Cmc2_1", "property": "effective masses", "method": {"name": "r²SCAN without spin–orbit coupling or phonons, as the bare bands' conductivity masses, averaged over each edge's carriers at 300 K", "program": "The DFT code and BoltzTraP2 26.3.1", "known_error": "We have no test on bands as narrow as its holes', whose masses depend strongly on the functional, and whose real carriers often hop as small polarons, while in our tests the electrons' masses of 12 semiconductors were 8% off HSE06's."}, "notes": ["A carrier's mass is the harmonic mean over directions.", "The distance to the next band is the least at one k-point, among the states within 0.1 eV of the edge.", "Coordinates of k are in the reciprocal axes of the conventional cell.", "The remaining notes are on the crystal's structure and ground state.", "The gap in r²SCAN is typically 20 to 30% too narrow, by our tests."], "values": {"electron_mass_mₑ": 0.33, "electron_masses_by_direction_mₑ": {"along a": 0.33, "along b": 0.33, "along c": 0.35}, "electron_density_of_states_mass_mₑ": 0.33, "effective_density_of_conduction_states_at_300_K_per_cm3": 4.7e+18, "conduction_bottom_at": "Γ", "distance_to_the_next_conduction_band_eV": 2.03, "hole_mass_mₑ": 7.0, "hole_masses_by_direction_mₑ": {"along c": 3.9, "along b": 11, "along a": 13}, "hole_density_of_states_mass_mₑ": 13, "effective_density_of_valence_states_at_300_K_per_cm3": 1.1e+21, "valence_top_at": "near k = (0.98, 0, 0.2)", "distance_to_the_next_valence_band_eV": 0.0}, "structure": {"cell": {"a": 18.393, "b": 5.312, "c": 5.421}, "sites": [["Mg", "4a", 0, 0.2394, 0], ["Mg", "8b", 0.2002, 0.2651, 0.0958], ["Sn", "8b", 0.1054, 0.2523, 0.5374], ["O", "4a", 0, 0.1225, 0.625], ["O", "8b", 0.077, 0.411, 0.2026], ["O", "8b", 0.1371, 0.0691, 0.8491], ["O", "8b", 0.2075, 0.3806, 0.4626]], "relaxed_in": "r²SCAN", "starting_structure": "a calculated one from the Alexandria database"}, "ground_state": {"method": "r²SCAN", "program": "dft", "energy_above_hull_meV_per_atom": 70, "magnetic_order": "none"}, "run_times": {"this_property": ["r²SCAN single point with band energies, 6 runs (24 atoms, 36 k-points): from 10 s (bands at 39 k-points) to 47 s (bands at 320 k-points) on 16 vCPUs, summing to 3.0 min.", "r²SCAN single point with band energies (24 atoms, 36 k-points, bands at 1 k-point): 13 s on 4 vCPUs (AMD EPYC).", "BoltzTraP2, band interpolation and Boltzmann transport (24 atoms, 10 bands, 532 irreducible k-points): 23 s on 4 vCPUs (AMD EPYC).", "Together these used 50 vCPU-minutes."]}}